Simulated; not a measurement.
{"subject": "A step of wet etching: the Si–Si bond of Si(SiH₃)(OH)₂–SiH₃, attacked in water by Br₂, as an oxidant, with 3 further water molecules", "context": "The cluster is a free molecule that stands for one site of silicon, with no lattice to hold it. The etchant is met in bromine water, and HBr with an oxidant. Clusters and etchants are crossed systematically, so this needn't be a workable etch, and one step's rate isn't a film's etch rate.", "cluster_smiles": "O[Si:1](O)([SiH3])[SiH3:2]", "etchant_smiles": "[Br:3][Br:4]", "numbered_atoms": "1 is the centre, 2 leaves it, and 3 or an atom like it attacks, and parts from 4. Protons on N, O, S and halogens are free to move, so the names are of the starting forms.", "total_charge": 0, "method": {"search": "A learned potential (OrbMol-v2), with a correction for the solvent that we fitted to DFT, searched at random for the complexes, intermediates and saddles, with protons passing directly or by way of the other molecules. It kept only paths on which the named etchant breaks the named bond, though a water may bind the centre too, and which leave the cluster's other bonds whole. So an attack by another of the molecules, on another bond or on a capping group may be faster. Most of that search ran on a quicker network that we taught to copy the potential, which then refined the lowest. All structures are closed shells, so no path by way of radicals, or of the solid's own electrons and holes, was searched.", "structures_and_vibrations": "B3LYP-D4 in PySCF, in a C-PCM continuum of water with SMD's radii (but at least 2 Å for metals), then converged the lowest candidates, followed each saddle downhill to both its ends by relaxations in short steps, and gave the vibrations, by differences of its forces. Its basis is def2-SVP on H to F, and def2-TZVP on heavier atoms without the main groups' f functions, with diffuse functions on N, chalcogens and halogens. Every structure, vibration and energy here is from DFT or beyond. ", "energies": "Final energies are single points by PySCF, in the def2-TZVPD basis with density fitting, in SMD's continuum of water at 25 °C, with SMD18's radii for Br and I and at least 2 Å for each metal. Elements past Kr have def2's scalar-relativistic core potentials, and there is no other relativity, no spin–orbit coupling and no counterpoise correction. The second continuum is C-PCM, with 1.2 times the van der Waals radii (1.32 Å for H, and at least 2.4 Å for metals) and no surface tensions. The values in a vacuum are on the same structures. There most ions with two or more negative charges don't bind their last electrons, which only the basis holds in. CCSD(T) is a composite estimate of its basis limit in a vacuum, with ωB97M-V's solvation energy added: Hartree–Fock in quadruple zeta, MP2's correlation extrapolated from triple and quadruple zeta (both by PySCF), and Psi4's DLPNO-CCSD(T) less its local MP2 in triple zeta, with its normal cut-offs, but for a tight one on pairs and looser ones on triples. The bases are jun-cc-pV(n+d)Z for H, B to F and Al to Cl, cc-pwCVnZ for the d block, and aug-cc-pwCVnZ less its highest diffuse shell for the heavier p block, with core potentials from Cu on. The d block's outer cores and the heavier p block's d shells are correlated, and other cores are frozen. On 14 small reactions of ours, the local approximation was 0.014 eV (0.6% of their mean size) from canonical CCSD(T) on average, and at most 0.04 eV (3%), and bound every complex a little too weakly.", "charges_and_bond_orders": "Charges, Wiberg's bond orders (both in intrinsic atomic orbitals) and frontier levels are ωB97M-V's in SMD. Atoms are numbered by their lines in that point's own structure, and angles are in degrees.", "free_energies": "A free energy adds to each method's energy the zero-point and thermal terms of a rigid rotor and harmonic oscillator, with Grimme's free-rotor entropy for soft modes, at 1 mol/L. Each state is the lowest arrangement that was found for it, with no symmetry number or entropy of conformers, so values are for one bond. Changes of conformer and of hydrogen bonds, the moves of protons away from an intermediate's centre or within the reactants' and products' complexes, and a metal's uptake of water are all taken to be fast.", "barriers_and_rates": "The barrier is the largest rise in free energy along the path, from the separate reactants, their complex, or any intermediate that is reached before that rise's top. B3LYP-D4, with estimated thermal terms, judges which minima off the path are so reached. But where such a minimum seemed deep enough to raise the barrier, and its way in lay within about 30 kJ/mol of that top, ωB97M-V at 25 °C settles it for all methods. Every method's barrier is along the path that is lowest by ωB97M-V, which needn't be its own lowest. Rates are Eyring's, with no tunnelling or recrossing. The continuum is that of pure water at 25 °C at every temperature, which is a rough stand-in for a hot or concentrated bath, and its own entropy is counted in the energy. Bringing molecules together costs a gas's entropy here, so a barrier from the separate reactants probably grows too fast with temperature, by roughly 15 kJ/mol in 100 K, and these rates give no reliable activation energy."}, "known_errors": "These calculations missed their check against measurements, in every method. On 31 measured rates of molecules in water, ωB97M-V's barriers are 13 kJ/mol (17%) off on average, which is over a hundredfold in rate. It orders 49 of 53 clearly different pairs of molecules' rates rightly, but its differences are about as far off as the measured ones are large. Against 19 etch rates of Si, Ge and their compounds, each taken as one site's barrier, it's 27 kJ/mol (30%) off, and orders only 16 of 21 clear pairs rightly, so it doesn't predict selectivities. Its 22 activation energies are 30 kJ/mol (51%) too low on average. No molecule tested an oxidation, fluoride's attack on Si, or any bond of Si or Ge but Si–O, and nothing tested HfO₂, ZrO₂, a low-k film or any III–V compound but AlN. For Si–Si and Si–H bonds, ωB97M-V's barriers are 4 kJ/mol (5%) off on average against five etch rates of silicon, in baths with no oxidant. The products' complex is the lowest oxidised form that was found, which may lie further steps beyond the last saddle. In our own tests, three new searches in place of the one, with an earlier and less thorough way of following them up, moved 102 barriers by 4 kJ/mol (6%) on average, 13 of them by over 10, and by at most 26. Converging and vibrating the structures again in a triple-zeta basis on every atom moved 21 smaller cases' barriers by 1.2 kJ/mol (1.4%) on average, and by at most 4. The forces leave out the grid's response. Adding it, on a finer grid, moved 34 structures' free energies by 0.3 kJ/mol on average (0.4% of a typical barrier), and by at most 3.", "separate_reactants": {"about": "The zero of every level is the cluster alone at 1 mol/L, and the etchant together with its waters at 1 mol/L, each in the continuum.", "cluster": {"centre": "Si2", "centre's_charge": 1.08, "centre's_neighbours": [{"atoms": "Si2–Si5", "group": "SiH₃, which leaves", "length_ang": 2.353, "bond_order": 0.93, "charge": 0.33}, {"atoms": "Si2–O1", "group": "OH", "length_ang": 1.664, "bond_order": 0.75, "charge": -0.91, "hydrogen_bonds_accepted": 0, "angle_from_the_leaving_atom": 111}, {"atoms": "Si2–O3", "group": "OH", "length_ang": 1.664, "bond_order": 0.75, "charge": -0.91, "hydrogen_bonds_accepted": 0, "angle_from_the_leaving_atom": 104}, {"atoms": "Si2–Si4", "group": "SiH₃", "length_ang": 2.353, "bond_order": 0.93, "charge": 0.33, "angle_from_the_leaving_atom": 115}], "highest_filled_eV": -9.265, "lowest_empty_eV": 0.773}, "etchant_with_its_waters": {"molecules": "Br₂ + 3 H₂O", "highest_filled_eV": -10.141}}, "mechanism": "oxidation in one step", "lowest_path_found": [{"point": "the reactants' complex", "molecules": "Si₃H₈O₂ + Br₂ + 3 H₂O", "free_energy_at_25_C_kJ_per_mol": {"ωB97M-V": 22.6, "PBE0-D3(BJ)": 17.9, "r²SCAN-D4": 17.8, "LC-ωPBE-D3(BJ)": 22.1, "ωB97M-V in C-PCM": 20.6}, "energy_without_thermal_terms_by_ωB97M-V_kJ_per_mol": -42.8, "centre": "Si2", "centre's_charge": 1.05, "centre's_neighbours": [{"atoms": "Si2–Si5", "group": "SiH₃, which leaves", "length_ang": 2.355, "bond_order": 0.93, "charge": 0.32}, {"atoms": "Si2–O1", "group": "OH", "length_ang": 1.669, "bond_order": 0.74, "charge": -0.89, "hydrogen_bonds_accepted": 1, "angle_from_the_leaving_atom": 104}, {"atoms": "Si2–O3", "group": "OH", "length_ang": 1.652, "bond_order": 0.78, "charge": -0.93, "hydrogen_bonds_accepted": 0, "angle_from_the_leaving_atom": 111}, {"atoms": "Si2–Si4", "group": "SiH₃", "length_ang": 2.354, "bond_order": 0.94, "charge": 0.34, "angle_from_the_leaving_atom": 115}], "imaginary_modes_counted_as_real_per_cm": ["17i"]}, {"point": "saddle 1", "what": "Between the two ends of its descents, Si2–Br7 forms, Si5–Br7 forms, Si2–Si5 breaks and Br6–Br7 breaks.", "unstable_mode_per_cm": "140i", "that_mode_mostly_changes": ["Si5–Br7", "Si2–Si5", "Br6–Br7", "Si2–Br7"], "free_energy_at_25_C_kJ_per_mol": {"ωB97M-V": 70.3, "PBE0-D3(BJ)": 44.6, "r²SCAN-D4": 32.7, "LC-ωPBE-D3(BJ)": 79.1, "ωB97M-V in C-PCM": 69.9}, "energy_without_thermal_terms_by_ωB97M-V_kJ_per_mol": 4.3, "centre": "Si2", "centre's_charge": 1.12, "centre's_neighbours": [{"atoms": "Si2–Si5", "group": "SiH₃(Br), which leaves", "length_ang": 2.527, "bond_order": 0.7, "charge": 0.26}, {"atoms": "Si2–O1", "group": "OH", "length_ang": 1.639, "bond_order": 0.77, "charge": -0.92, "hydrogen_bonds_accepted": 0, "angle_from_the_leaving_atom": 93}, {"atoms": "Si2–O3", "group": "OH", "length_ang": 1.63, "bond_order": 0.81, "charge": -0.92, "hydrogen_bonds_accepted": 0, "angle_from_the_leaving_atom": 111}, {"atoms": "Si2–Si4", "group": "SiH₃", "length_ang": 2.346, "bond_order": 0.94, "charge": 0.36, "angle_from_the_leaving_atom": 118}, {"atoms": "Si2–Br7", "group": "Br(Br)(Si)", "length_ang": 3.074, "bond_order": 0.12, "charge": 0.05, "hydrogen_bonds_accepted": 0, "angle_from_the_leaving_atom": 62}], "other_changing_bonds": [{"atoms": "Si5–Br7", "length_ang": 2.913, "bond_order": 0.2}, {"atoms": "Br6–Br7", "length_ang": 2.48, "bond_order": 0.75}]}, {"point": "the products' complex", "molecules": "Si₃H₇O₂Br + Br⁻ + H₃O⁺ + 2 H₂O", "free_energy_at_25_C_kJ_per_mol": {"ωB97M-V": -331.7, "PBE0-D3(BJ)": -321.4, "r²SCAN-D4": -327.5, "LC-ωPBE-D3(BJ)": -331.9, "ωB97M-V in C-PCM": -331.7}, "energy_without_thermal_terms_by_ωB97M-V_kJ_per_mol": -409.7, "centre": "Si2", "centre's_charge": 1.26, "centre's_neighbours": [{"atoms": "Si2–Si5", "group": "SiH₃(O), which leaves", "length_ang": 3.185, "bond_order": 0, "charge": 1.03}, {"atoms": "Si2–O1", "group": "OH", "length_ang": 1.646, "bond_order": 0.75, "charge": -0.87, "hydrogen_bonds_accepted": 1}, {"atoms": "Si2–O3", "group": "O(Si)", "length_ang": 1.62, "bond_order": 0.75, "charge": -1.0, "hydrogen_bonds_accepted": 0}, {"atoms": "Si2–Si4", "group": "SiH₃", "length_ang": 2.334, "bond_order": 0.93, "charge": 0.38}, {"atoms": "Si2–Br7", "group": "Br", "length_ang": 2.273, "bond_order": 0.85, "charge": -0.34, "hydrogen_bonds_accepted": 0}], "imaginary_modes_counted_as_real_per_cm": ["51i"]}], "barrier": {"at_25_C_kJ_per_mol": {"ωB97M-V": 70.3, "PBE0-D3(BJ)": 44.6, "r²SCAN-D4": 32.7, "LC-ωPBE-D3(BJ)": 79.1, "ωB97M-V in C-PCM": 69.9}, "range_over_the_methods_kJ_per_mol": 46.4, "that_range_as_percent_of_ωB97M-V's_barrier": 66, "by_ωB97M-V_it_runs": "from the separate reactants to saddle 1", "its_parts_by_ωB97M-V_kJ_per_mol": {"energy_in_a_vacuum": -5.7, "the_continuum": 10.0, "zero_point_energy": 8.0, "thermal_enthalpy": -1.9, "minus_T_times_entropy": 60.0}, "the_same_rise_by_the_structures'_B3LYP-D4_kJ_per_mol": 49.5}, "rates": [{"celsius": 25, "barrier_by_ωB97M-V_kJ_per_mol": 70.3, "log10_of_the_rate_per_second_with_1_mol_per_L_of_etchant": {"ωB97M-V": 0.5, "PBE0-D3(BJ)": 5.0, "r²SCAN-D4": 7.1, "LC-ωPBE-D3(BJ)": -1.1, "ωB97M-V in C-PCM": 0.5}, "log10_of_the_dilute_rate_constant_from_the_separate_reactants_by_ωB97M-V_L_per_mol_s": 0.5}, {"celsius": 80, "barrier_by_ωB97M-V_kJ_per_mol": 81.7, "log10_of_the_rate_per_second_with_1_mol_per_L_of_etchant": {"ωB97M-V": 0.8, "PBE0-D3(BJ)": 4.6, "r²SCAN-D4": 6.3, "LC-ωPBE-D3(BJ)": -0.5, "ωB97M-V in C-PCM": 0.8}}], "net_reaction": {"about": "That bond's reaction with the neutral reagent, between separate molecules in the continuum with no explicit water, each at 1 mol/L but for water, which is pure. The path's own products may differ from these, as by taking up water. Against eight measured equilibria, ωB97M-V's net reactions are 28 kJ/mol (109%) too favourable for the four in which HF replaces a borate's OH, and 6 (47%) off on average for the rest.", "smiles": "BrBr + O[Si](O)([SiH3])[SiH3] >> O[Si](O)([SiH3])Br + [SiH3]Br", "free_energy_at_25_C_kJ_per_mol": {"ωB97M-V": -309.0, "PBE0-D3(BJ)": -293.6, "r²SCAN-D4": -302.7, "LC-ωPBE-D3(BJ)": -305.2, "CCSD(T)": -303.2, "ωB97M-V in C-PCM": -307.1}, "energy_without_thermal_terms_by_ωB97M-V_kJ_per_mol": -308.6}, "starts_in_the_search": 8170, "series": ["Si–SiH₃, with OH or SiH₃ on the centre, in which what changes is the number of SiH₃ groups on the centre", "Si(SiH₃)–SiH₃, with H or OH on the centre, in which what changes is the number of OH groups on the centre", "Si(SiH₃)–SiH₃, with OH or F on the centre, in which what changes is the number of F groups on the centre", "M(OH)₂ with two M′H₃ groups, one of which leaves, in which what changes is the elements M and M′", "Si(SiH₃)(OH)₂–SiH₃ with each etchant"], "structures_ang": {"the separate cluster": ["O -1.272 -1.494 0.429", "Si -0.250 -0.180 0.429", "O -0.117 0.490 1.946", "Si -1.259 1.321 -1.077", "Si 1.951 -0.820 -0.104", "H -1.014 -2.288 0.924", "H -0.899 0.903 2.347", "H -2.605 1.724 -0.587", "H -0.422 2.542 -1.217", "H -1.409 0.693 -2.417", "H 2.867 0.349 -0.034", "H 1.998 -1.378 -1.482", "H 2.433 -1.861 0.844"], "the reactants' complex": ["O -0.832 0.044 0.798", "Si 0.797 -0.316 0.817", "O 1.466 -0.200 -0.689", "Si 1.953 1.254 2.136", "Si 0.872 -2.537 1.597", "Br -0.874 2.001 -4.560", "Br -1.116 2.378 -2.234", "O -2.194 -1.375 -1.189", "O -1.363 2.678 0.358", "O 0.179 -1.706 -2.528", "H -1.084 0.994 0.693", "H 1.056 -0.746 -1.415", "H 1.712 2.631 1.623", "H 3.417 0.993 2.114", "H 1.487 1.193 3.547", "H 0.095 -3.430 0.693", "H 0.299 -2.644 2.965", "H 2.276 -3.028 1.642", "H -2.831 -0.790 -1.626", "H -1.817 -0.839 -0.454", "H -2.220 3.074 0.590", "H -0.693 3.291 0.704", "H 0.152 -1.313 -3.413", "H -0.737 -1.607 -2.167"], "saddle 1": ["O 1.986 -0.495 -0.037", "Si 0.551 -1.132 0.433", "O -0.423 -1.515 -0.817", "Si 1.097 -2.966 1.790", "Si -0.206 1.006 1.546", "Br -3.471 -2.834 3.355", "Br -1.922 -1.238 2.256", "O 2.080 1.223 -2.057", "O -0.400 2.456 -2.255", "O -2.067 0.315 -1.741", "H 2.025 0.180 -0.779", "H -1.069 -0.837 -1.181", "H 0.033 -3.998 1.744", "H 2.374 -3.560 1.313", "H 1.279 -2.500 3.188", "H 0.721 1.144 2.696", "H -1.526 1.574 1.902", "H 0.286 1.801 0.389", "H 2.749 1.913 -1.932", "H -0.489 3.144 -1.575", "H -0.575 2.909 -3.095", "H 1.223 1.705 -2.141", "H -2.727 0.583 -1.082", "H -1.530 1.124 -1.918"], "the products' complex": ["O 1.526 0.302 0.837", "Si 1.682 -0.471 -0.608", "O 0.488 -0.055 -1.621", "Si 1.765 -2.779 -0.274", "Si -0.567 1.028 -2.294", "Br 1.301 3.448 0.528", "Br 3.631 0.209 -1.559", "O -1.594 2.405 1.633", "O -2.187 -1.613 0.735", "O -0.808 0.044 2.125", "H 1.531 1.306 0.815", "H -2.213 2.393 0.885", "H 0.488 -3.240 0.328", "H 1.965 -3.434 -1.590", "H 2.897 -3.102 0.629", "H -1.478 1.546 -1.250", "H 0.185 2.136 -2.924", "H -1.342 0.294 -3.320", "H -0.769 2.818 1.272", "H -2.397 -1.247 -0.140", "H -1.185 0.999 1.942", "H -1.673 -2.417 0.553", "H -1.360 -0.622 1.569", "H 0.112 0.053 1.728"]}, "run_times": ["search by a learned potential (OrbMol-v2) plus a model of solvation (24 atoms): 888 s on 32 vCPUs (AMD EPYC).", "convergence of saddles, with the descents to their ends, by B3LYP-D4 in C-PCM water, in PySCF (24 atoms): 1,150 s on 8 vCPUs (AMD EPYC).", "relaxation of the lowest candidates by B3LYP-D4 in C-PCM water, in PySCF, 2 runs (24 atoms): 595 to 784 s each on 8 vCPUs (AMD EPYC).", "vibrations by B3LYP-D4 in C-PCM water, in PySCF, 3 runs (24 atoms): 867 to 1,396 s each on 16 vCPUs (AMD EPYC, Intel Xeon).", "search by a learned potential (OrbMol-v2) plus a model of solvation, 2 runs (11 to 13 atoms): 25 to 252 s each on 16 vCPUs (AMD EPYC).", "relaxation of the lowest candidates by B3LYP-D4 in C-PCM water, in PySCF, 5 runs (2 to 13 atoms): 15 to 268 s each on 4 vCPUs (AMD EPYC).", "vibrations by B3LYP-D4 in C-PCM water, in PySCF, 5 runs (2 to 13 atoms): 10 to 368 s each on 4 vCPUs (AMD EPYC).", "search by a learned potential (OrbMol-v2) plus a model of solvation, 3 runs (2 to 10 atoms): 14 to 43 s each on 4 vCPUs (AMD EPYC, Intel Xeon).", "def2-TZVPD single points in PySCF, in four functionals in SMD water, and in ωB97M-V also in C-PCM and a vacuum, 8 runs (2 to 24 atoms): 29 to 1,153 s each on 4 vCPUs (AMD EPYC, Intel Xeon)."]}